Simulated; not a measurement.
{"formula": "NdCo2B2", "space_group": "I4/mmm", "property": "barrier to an atom's migration", "of": {"atom": "B", "mechanism": "interstitial", "path": "the easiest"}, "method": {"name": "r²SCAN in a supercell, on paths from nudged elastic bands in the learned potential PET-OMat", "program": "Our DFT code, with UPET 0.3.1 and ASE 3.30 for the paths", "known_error": ""}, "notes": ["The barrier is the least energy, above the lowest form of one isolated interstitial, at which the hops that were found join into an endless path. The energy to make the interstitial, its binding to other defects, and zero-point motion are left out.", "The supercell has 45 atoms and repeats every 9.1 Å, with the crystal's lattice held. The interstitial is neutral, since the crystal is a metal.", "The potential's own figures, the hops' lengths and the size corrections come from structures that the learned potential PET-OMat relaxed and DFT didn't. The potential was trained on PBE.", "Each energy has its own size correction, for the strain between the defect and its periodic copies, which the potential finds in a cell of 270 atoms.", "Fixed settings of the search for hops, unless a run says otherwise: BFGS relaxes the defect's forms to 0.015 eV/Å or for 150 steps, whichever comes first. Each hop is first relaxed halfway along, in up to 5 of the roomiest ways past the atoms in between. Only hops that may bear on a barrier, and a few more, get a band, by one of those ways. Another way gets one only if its middle lies below that band's top, so a lower way can be missed. A band starts with 5 to 9 images between its ends, and has springs of 1 eV/Å² and the improved tangent. FIRE moves it to 0.3 eV/Å or for 25 steps, and then, with its top image climbing and looser limits for the others, to 0.04 eV/Å or for 80 steps. A band that passes a resting place is split there. A top image that hasn't settled is then moved on its own, by BFGS. A hop is given up if its ends relax to other places, if over 0.12 eV/Å is left on its top image, or if an atom jumps over 2.2 Å between images. In a larger cell BFGS relaxes each form and saddle to 0.01 eV/Å or for 110 steps, with a saddle kept from moving along its unstable mode, or along its band if none is found. It counts as lost there if its fastest atom's distance to one of its 4 nearest neighbours changes by over 0.3 Å. Any band still running 120 minutes into the search is stopped, and so is any relaxation at 180 minutes.", "Fixed settings of the denser bands in PET-OMat: up to 12 hops that still have no saddle, and may decide the easiest path or the barrier that was asked for, get such bands from two starts, and keep the lower. Those have 7 to 35 images between their ends, whatever number the run has set, and springs of 5 eV/Å². FIRE moves them whole for up to 250 steps, and only then do their top images climb, by BFGS. They are given up 220 minutes into the search, and in this potential the search's other two limits on time are 180 minutes longer than usual.", "Fixed settings of DFT's correction of a hop: it takes up to 10 quasi-Newton steps, which start from the potential's force constants and move no atom over 0.2 Å. They end once the next is predicted to change the energy by under 0.02 eV, or 0.06 after the last that is allowed, and that change is added. A saddle whose first forces reach 0.15 eV/Å (rms) is also tested by a step off it, if any step is left.", "The remaining notes are on the crystal's structure and ground state.", "Nd is calculated as trivalent, with its 4f electrons held in the core, so their moment and levels are left out. Its PAW file is pslibrary's, regenerated with an added f projector that was set by agreement with VASP."], "caution": "Some of these results are doubtful; see the notes after them.", "structure": {"cell": {"a": 3.564, "c": 9.954}, "sites": [["Nd", "2a", 0, 0, 0], ["Co", "4d", 0, 0.5, 0.25], ["B", "4e", 0, 0, 0.3352]], "relaxed_in": "r²SCAN", "starting_structure": "a calculated one from the Materials Project"}, "values": {"barrier_eV": 2.02, "path_crosses_the_crystal": "in all three directions", "hops_calculated_in_DFT": [{"between": "two like interstitial sites", "atoms_move_in_step": false, "atoms_move_by_Å": [4.18, 4.18], "saddle_above_the_lowest_form_eV": 2.02}, {"between": "two like interstitial sites", "atoms_move_in_step": false, "atoms_move_by_Å": [4.18, 3.92], "saddle_above_the_lowest_form_eV": 2.02}, {"between": "two like interstitial sites", "length_Å": 5.04, "direction": "along ⟨110⟩", "saddle_above_the_lowest_form_eV": 2.03}, {"between": "two like interstitial sites", "length_Å": 3.56, "direction": "along a", "saddle_above_the_lowest_form_eV": 2.05}], "neighbours_of_the_atom_that_moves_fastest_at_the_saddle": {"at_the_limiting_saddle": "1 B at 1.61 Å and 1 Co at 1.80 Å", "nearest_other_atom_there": "B at 2.20 Å", "nearest_B_there_had_they_not_moved": "1.47 Å", "nearest_B_when_it_is_on_its_lattice_site": "5 at 3.04 to 3.28 Å"}, "size_correction_in_the_barrier_eV": -0.01, "by_the_learned_potential_alone": {"barrier_eV": 2.18, "energies_along_the_limiting_hop_without_size_correction_eV": [0.0, 0.18, 0.84, 1.75, 2.02, 1.99, 1.61, 0.62, 0.13, 0.31, 0.94, 1.25, 1.27, 1.67, 1.95, 1.87, 1.87, 1.87, 2.19, 2.07, 1.4, 0.38, 0.04, 0.25, 0.89, 1.24, 1.27, 1.68, 1.95, 1.87, 1.89, 2.02, 2.2, 1.62, 0.67, 0.12, 0.0]}}, "ground_state": {"method": "r²SCAN", "program": "our DFT code", "energy_above_hull_meV_per_atom": 0, "magnetic_order_without_4f_moments": "none"}, "notes_on_the_results": {"notes": ["As the potential relaxes it, without DFT, the interstitial is at (0.50, 0.50, 0.00), with 2 B at 1.61 Å.", "The path passes a resting place that DFT didn't calculate, and that the potential, on a structure that it alone relaxed, puts within 0.04 eV of the lowest form. If DFT had it lower than that form, the barrier would be higher by the difference. For the interstitial, DFT's energy is that of a structure which the potential relaxed and DFT didn't, since DFT's forces on it were already small.", "In the potential, and before any correction for the cell's size, the limiting hop has a resting place on the way, 2.16 eV below the saddle.", "On the potential's interstitial and saddle, r²SCAN found forces of 0.12 eV/Å (rms). Relaxing the saddle in r²SCAN moved atoms by up to 0.10 Å. That took 3 steps for the saddle.", "The limiting hop has another hump, at 2.02 eV in the potential, which DFT didn't calculate, so the barrier may be higher.", "Joining hops into one network in all three directions takes 2.02 eV, by a calculation that rests partly on structures which only the potential relaxed.", "In the supercell the potential has 2.19 eV for the saddle that limits its own easiest path, and on the same structures, with no atom moved, a second potential, MACE-MPA-0, has 2.38 eV.", "The search follows a limited number of forms and hops, and can miss a lower path. Of 7 candidate hops, all were followed to a saddle, and 3 of those proved to be several hops in a row.", "The remaining notes are on the crystal's structure and ground state.", "Learned potentials relaxed some other structures of this formula and put them higher, and DFT didn't calculate them, so one may still be lower."]}, "run_times": {"this_property": ["The learned potential PET-OMat, relaxations and nudged elastic bands for an interstitial's hops, then single points of the smaller cell in MACE-MPA-0 (46 atoms, at least 7 paths, minima and saddles relaxed again with 271 atoms): 2.2 h on 16 vCPUs (AMD EPYC).", "The learned potential PET-OMat, finite-difference Hessian to precondition DFT's steps, 5 runs (46 atoms): 22 to 30 s each on 4 vCPUs, summing to 2.1 min.", "Our DFT code, r²SCAN single point, 15 runs (46 atoms, 96 k-points): 23 to 90 s each on 16 vCPUs (AMD EPYC), summing to 17 min.", "Together these used 40 vCPU-hours."]}}